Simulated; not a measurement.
{"formula": "TiFeRuSi", "space_group": "F-43m", "property": "point defect", "of": {"defect": "Ru vacancy"}, "method": {"name": "r²SCAN supercell at one k-point, searched from several starting structures in PBEsol, corrected for its size, and set against HSE06's band edges", "program": "VASP 6.6.1, with our DFT code for the band edges and the permittivity, and pydefect 0.10.1 for the correction"}, "notes": ["Charges from +2 to −2 were calculated, in a supercell of 64 atoms whose images lie 10.1 Å apart. There, at one mean-value k-point, away from Γ, VASP relaxed eight defect structures with PBEsol, and then, with r²SCAN, the best at each charge that the defect held. A relaxation stops, often at its first step in the second functional, once it is predicted to gain under 4 meV more in the first or 8 meV in the second, and that gain is counted. One that runs out of steps may have up to 50 meV left. The size correction (after Kumagai and Oba) uses a static permittivity of 52.", "HSE06 may make the gap of a non-magnetic compound of Fe far too wide, as it does pyrite's by over 1 eV, so levels may lie nearer one edge or both than is given. The edges' error also passes into the formation energies of charged states, and of those with a shallow or localised carrier.", "The remaining notes are on the crystal's structure and ground state.", "r²SCAN puts the magnetic metals Cr, Fe and Co too low in energy beside many of their compounds, so one that has been made can seem unstable, most of all where that element is among its competing phases.", "In an intermetallic compound, boride, carbide or silicide of a transition metal, the gap in r²SCAN can be too wide as well as too narrow."], "caution": "Some of these results are doubtful; see the notes after them.", "structure": {"cell": {"a": 5.821}, "sites": [["Ti", "4a", 0, 0, 0], ["Fe", "4c", 0.25, 0.25, 0.25], ["Ru", "4d", 0.75, 0.75, 0.75], ["Si", "4b", 0.5, 0.5, 0.5]], "relaxed_in": "r²SCAN", "starting_structure": "a calculated one from the Open Quantum Materials Database"}, "values": {"host_band_gap_eV": 1.37, "stable_charges": [-1, -2], "further_charges_may_be_stable": true, "transition_levels": [{"charges": "-1/-2", "above_valence_band_eV": null, "below_conduction_band_eV": null}], "formation_energy_with_fermi_level_at_valence_band_top_eV": {"-1": null, "-2": 1.28}, "formation_energy_with_fermi_level_in_mid_gap_eV": -0.09, "growth_for_these_energies": {"favours_the_defect": "most", "chemical_potentials_from_elements_at_0_K_eV": {"Ru": -1.04}, "in_equilibrium_with": ["the phases into which the crystal would decompose, in its place", "solid Fe₂TiSi from the Materials Project", "solid Ru₂TiSi from the Materials Project", "solid TiFeSi from the Materials Project"]}, "opposite_growth": {"chemical_potentials_from_elements_at_0_K_eV": {"Ru": -0.89}, "in_equilibrium_with": ["the phases into which the crystal would decompose, in its place", "elemental Fe", "solid Fe₂TiSi from the Materials Project", "solid Ru₂TiSi from the Materials Project"], "adds_to_formation_energy_eV": 0.15}}, "ground_state": {"method": "r²SCAN", "program": "our DFT code", "energy_above_hull_meV_per_atom": 39, "magnetic_order": "none"}, "notes_on_the_results": {"notes": ["Aligned by the mean electrostatic potential, HSE06's valence-band top lies 0.40 eV below r²SCAN's, and its conduction-band bottom 0.37 eV above r²SCAN's, whose gap is 0.61 eV with the supercell's settings. Unless it is said below, a deep level stays put while those edges move, so its depth changes by that edge's shift.", "The level (−1/−2) isn't settled: at a charge of −1, its hole might trap itself in so polar a crystal, and no distortion that would trap it was calculated. It isn't known whether the defect can turn positive.", "At a charge of −2, its 4 nearest Ti (at first 2.52 Å away) move about 0.25 Å inwards, its 4 nearest Si (at first 2.52 Å away) move by under 0.05 Å on average, and its 6 nearest Fe (at first 2.91 Å away) move by under 0.05 Å on average.", "These energies put the crystal 39 meV per atom above its competing phases of other formulas, so it is taken as level with them, which narrows the chemical potentials' range or fixes them.", "These further numbers aren't settled. With a calculated band mass of 0.43 free-electron masses, a hydrogen-like model would bind the hole at a charge of −1 by under 0.01 eV.", "Whether a charge more positive than −1 is stable isn't known, since that turns on an energy that this method can't give.", "These numbers aren't settled, and are only for information. With the Fermi level at the valence-band top, the formation energy came out at 1.27 eV or less at a charge of 0 and 1.27 eV or less at −1. A bound isn't a run's energy, but that of the next charge with a weakly bound carrier added.", "With the Fermi level less than 0.73 eV below the conduction-band bottom its energy is below zero, so it would form until it had pushed the Fermi level back."], "on_the_method": {"known_error": "This sort of defect wasn't checked systematically, but donors' levels deeper than 0.1 eV were 0.4 eV from measured ones on average, and anion vacancies' 0.6 eV; formation energies were 0.5 eV off for Schottky and Frenkel pairs, nearly all in halides, and a like calculation of neutral oxygen vacancies was 0.8 eV off."}}, "run_times": {"this_property": ["Our DFT code, r²SCAN single point (4 atoms, 6×6×6 k-mesh): 5 s on 4 vCPUs (AMD EPYC).", "Our DFT code, HSE06 single point with band energies (4 atoms, 7×7×7 k-mesh, bands at 2 k-points): 20 s on 16 vCPUs (AMD EPYC).", "Our DFT code, r²SCAN single point with band energies (4 atoms, 7×7×7 k-mesh, bands at 4 k-points): 5 s on 4 vCPUs (AMD EPYC).", "Our DFT code, r²SCAN DFPT Γ-point phonons, permittivity and Born charges with their ground state (4 atoms, 9×9×9 k-mesh, further k-points of its own for the field's response): 31 s on 4 vCPUs (AMD EPYC).", "pydefect, finite-size charge corrections, 7 runs: 2 to 3 s each on 4 vCPUs, summing to 19 s.", "Its runs, timed or not, include those on the perfect crystal, and any on an element, but not those behind its hull of competing phases."]}}